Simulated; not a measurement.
{"formula": "Sc5RuGa2", "space_group": "Pbam", "property": "Bader charges", "method": {"name": "r²SCAN, with Bader's analysis of the density", "program": "our DFT code", "known_error": "In our tests on over 100 crystals, our DFT code's and VASP's mean charges of an element differed by 0.01 e in the median, and by about 0.3 e at most, in perchlorates, where our DFT code's match a calculation with all the electrons."}, "notes": ["Sites are numbered by element in the order of the structure's list, and are given only where an element's atoms differ by 0.05 e or more.", "A Bader charge is not an oxidation state: in a salt it's usually smaller, and in an alloy it also counts how the atoms share the space.", "Our own script averages the atoms' charges, and gives any maximum of the density on a bond between two like atoms of a non-metal or metalloid to those atoms.", "Electrons between the atoms, as in an electride, count as an atom's unless the density has a maximum there."], "values": {"mean_charges_e": {"Sc": 1.37, "Ru": -2.87, "Ga": -1.98}, "charges_of_unlike_sites_e": {"Sc1": 1.42, "Sc2": 1.33, "Sc3": 1.38}, "mean_basin_volumes_Å3": {"Sc": 12.7, "Ru": 34.0, "Ga": 30.2}}, "structure": {"cell": {"a": 6.118, "b": 11.412, "c": 4.515}, "sites": [["Sc", "2a", 0, 0, 0], ["Sc", "4g", 0.1252, 0.2811, 0], ["Sc", "4h", 0.1722, 0.5968, 0.5], ["Ru", "2c", 0, 0.5, 0], ["Ga", "4h", 0.1249, 0.8488, 0.5]], "relaxed_in": "r²SCAN", "starting_structure": "a calculated one from the Alexandria database"}, "ground_state": {"method": "r²SCAN", "program": "our DFT code", "energy_above_hull_meV_per_atom": 37, "magnetic_order": "none"}, "run_times": {"this_property": ["Our DFT code, r²SCAN single point with Bader charges (16 atoms, 288 k-points): 20 s on 16 vCPUs (AMD EPYC)."]}}